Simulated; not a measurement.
{"formula": "Ca2CuTaO6", "space_group": "P2_1/m", "property": "electric field gradients and quadrupole couplings", "method": {"name": "r²SCAN", "program": "dft", "known_error": "In our tests on 74 crystals, 83 quadrupole couplings of various elements lay typically 10% from the measured ones, and within 25% four times in five, though small ones can be far off."}, "notes": ["The gradients are for atoms at rest. Vzz is the tensor's principal value of largest size. A coupling is the size of eQVzz/h, for the isotope's tabulated quadrupole moment Q (Stone, IAEA, INDC(NDS)-0833, 2021). A site's number counts its element's sites in the structure's order.", "Spin–orbit coupling is left out, which can move the gradients at and beside Ta. In our tests it moved some heavy elements' by next to nothing, and Bi's in Bi₂Se₃ by over half."], "caution": "Some of these results are doubtful; see the notes after them.", "structure": {"cell": {"a": 5.526, "b": 7.495, "c": 5.807, "beta": 99.09}, "sites": [["Ca", "2e", 0.0077, 0.25, 0.5765], ["Ca", "2e", 0.5347, 0.25, 0.0559], ["Cu", "2a", 0, 0, 0], ["Ta", "2d", 0.5, 0, 0.5], ["O", "2e", 0.0997, 0.25, 0.979], ["O", "2e", 0.3965, 0.25, 0.4683], ["O", "4f", 0.2288, 0.5477, 0.6681], ["O", "4f", 0.2937, 0.5482, 0.1897]], "relaxed_in": "r²SCAN", "starting_structure": "a calculated one from the Alexandria database"}, "values": {"sites": {"Ca1": {"Vzz_1e21_V_per_m2": -2.67, "asymmetry": 0.92, "isotope": "43Ca", "quadrupole_coupling_size_MHz": 2.64, "highest_NQR_line_MHz": 0.514}, "Ca2": {"Vzz_1e21_V_per_m2": -1.32, "asymmetry": 0.45, "isotope": "43Ca", "quadrupole_coupling_size_MHz": 1.3, "highest_NQR_line_MHz": 0.272}, "Cu": {"Vzz_1e21_V_per_m2": -19.2, "asymmetry": 0.04, "Vzz_axis": "at 87° to its shortest bond (to O)", "isotope": "63Cu", "quadrupole_coupling_size_MHz": 102, "highest_NQR_line_MHz": 51.1}, "Ta": {"Vzz_1e21_V_per_m2": 27.0, "asymmetry": 0.9, "isotope": "181Ta", "quadrupole_coupling_size_MHz": 2070, "highest_NQR_line_MHz": 405}, "O1": {"Vzz_1e21_V_per_m2": 15.8, "asymmetry": 0.7, "isotope": "17O", "quadrupole_coupling_size_MHz": 9.8, "highest_NQR_line_MHz": 2.72}, "O2": {"Vzz_1e21_V_per_m2": -0.9, "asymmetry": 0.39, "isotope": "17O", "quadrupole_coupling_size_MHz": 0.559, "highest_NQR_line_MHz": 0.163}, "O3": {"Vzz_1e21_V_per_m2": -1.61, "asymmetry": 0.72, "isotope": "17O", "quadrupole_coupling_size_MHz": 0.994, "highest_NQR_line_MHz": 0.276}, "O4": {"Vzz_1e21_V_per_m2": 10.0, "asymmetry": 0.15, "isotope": "17O", "quadrupole_coupling_size_MHz": 6.22, "highest_NQR_line_MHz": 1.86}}}, "ground_state": {"method": "r²SCAN", "program": "dft", "energy_above_hull_meV_per_atom": 97, "magnetic_order": "none"}, "notes_on_the_results": {"notes": ["Among the atoms of Cu, Vzz lies along 2 different directions.", "By Löwdin's projections, Cu's d orbitals hold 9.16 electrons, and dxy + dx²−y² − (dxz + dyz)/2 − dz² is −0.68, with z along the axis of Vzz. These counts move charge from anions to cations, so they compare only between sites with like neighbours, and to about 0.03 electron. A positive imbalance makes Vzz more positive, but uneven p orbitals, which aren't counted, often outweigh it.", "At Ca1, Ca2, Ta, O1, O2, O3 and O4, a coarser mesh of k-points may change the gradient by up to a quarter, or by 0.04 × 10²¹ V/m² where it is small.", "Where the asymmetry is near 1, Vzz's sign and axis say little.", "The remaining notes are on the crystal's structure and ground state.", "The ground state's bands, in r²SCAN, touch or overlap only slightly, and that functional can close a real gap."]}, "run_times": {"this_property": ["r²SCAN single point with electric field gradients, 2 runs (20 atoms): 23 s (392 k-points) and 40 s (792 k-points) on 16 vCPUs (Intel Xeon).", "r²SCAN single point (20 atoms, 392 k-points): 41 s on 16 vCPUs (Intel Xeon).", "Together these used 28 vCPU-minutes."]}}